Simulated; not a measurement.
{"formula": "SrZn3(CO3)4", "space_group": "R32", "property": "elastic stiffness", "method": {"name": "r²SCAN, from the stresses under strains of about 1% with the atoms relaxed, at 0 K", "program": "dft", "known_error": "In our tests of r²SCAN on semiconductors and insulators without moments, the bulk modulus was typically 6% from the measured one (167 crystals), and the shear modulus 4%, mostly too high (57)."}, "notes": ["The constants are the independent ones, in Voigt's notation, with x along a and y in the plane of a and b.", "The first three moduli are a polycrystal's, as Hill's means of Reuss's and Voigt's bounds, and they give the sound speeds and the Debye temperature. The hydrostatic bulk modulus is a single crystal's, in the limit of zero pressure. The minimum conductivity is Cahill's estimate of what vibrations alone would carry in the same solid fully disordered, at high temperature, and isn't the crystal's.", "An elastically stable crystal can still have unstable vibrations.", "The remaining notes are on the crystal's structure and ground state.", "The gap in r²SCAN is typically 20 to 30% too narrow, by our tests."], "values": {"bulk_modulus_GPa": 117, "shear_modulus_GPa": 27.9, "young_modulus_GPa": 77.5, "poisson_ratio": 0.39, "elastically_stable": true, "elastic_constants_GPa": {"C11": 195, "C12": 142, "C13": 77.2, "C33": 129, "C44": 26.5, "C14": 10.0}, "density_g_per_cm3": 4.12, "hydrostatic_bulk_modulus_GPa": 110, "bulk_modulus_bounds_GPa": [110, 123], "shear_modulus_bounds_GPa": [25.1, 30.7], "universal_anisotropy_index": 1.2, "bulk_over_shear_modulus": 4.19, "young_moduli_along_x_y_z_GPa": [76.5, 76.5, 93.8], "linear_compressibilities_along_x_y_z_per_TPa": [1.65, 1.65, 5.77], "longitudinal_sound_speed_km_per_s": 6.11, "transverse_sound_speed_km_per_s": 2.6, "mean_sound_speed_km_per_s": 2.94, "debye_temperature_K": 399, "minimum_lattice_thermal_conductivity_W_per_m_K": 1.3}, "structure": {"cell": {"a": 9.602, "c": 7.932}, "sites": [["Sr", "3a", 0, 0, 0], ["Zn", "9d", 0.5419, 0, 0], ["C", "3b", 0, 0, 0.5], ["C", "9e", 0.4543, 0, 0.5], ["O", "9e", 0.5895, 0, 0.5], ["O", "9e", 0.8657, 0, 0.5], ["O", "18f", 0.0096, 0.2099, 0.1882]], "relaxed_in": "r²SCAN", "starting_structure": "a calculated one from the Alexandria database"}, "ground_state": {"method": "r²SCAN", "program": "dft", "energy_above_hull_meV_per_atom": 29, "magnetic_order": "none"}, "run_times": {"this_property": ["r²SCAN relaxation in a fixed cell for the elastic constants, 5 runs (20 atoms, 100 k-points): from 12 s (4 steps) to 47 s (6 steps) on 16 vCPUs (Intel Xeon), summing to 2.5 min."]}}